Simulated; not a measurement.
{"formula": "ScZrTi2Sb2", "space_group": "I4mm", "property": "Bader charges", "method": {"name": "r²SCAN, with Bader's analysis of the density", "program": "our DFT code", "known_error": "In our tests on over 100 crystals, our DFT code's and VASP's mean charges of an element differed by 0.01 e in the median, and by about 0.3 e at most, in perchlorates, where our DFT code's match a calculation with all the electrons."}, "notes": ["A Bader charge is not an oxidation state: in a salt it's usually smaller, and in an alloy it also counts how the atoms share the space.", "Our own script averages the atoms' charges, and gives any maximum of the density on a bond between two like atoms of a non-metal or metalloid to those atoms.", "Electrons between the atoms, as in an electride, count as an atom's unless the density has a maximum there.", "The values leave out spin–orbit coupling.", "The remaining notes are on the crystal's structure and ground state.", "r²SCAN can give a metal moments that are too large, or that the real one lacks, and can choose the wrong order."], "caution": "The crystal's structure or ground state is in some doubt; see the notes after the results.", "values": {"mean_charges_e": {"Sc": 1.44, "Zr": 1.15, "Ti": 0.69, "Sb": -1.98}, "mean_basin_volumes_Å3": {"Sc": 12.5, "Zr": 18.0, "Ti": 14.7, "Sb": 32.6}}, "structure": {"cell": {"a": 4.028, "c": 15.435}, "sites": [["Sc", "2a", 0, 0, 0], ["Zr", "2a", 0, 0, 0.351], ["Ti", "4b", 0, 0.5, 0.1767], ["Sb", "2a", 0, 0, 0.543], ["Sb", "2a", 0, 0, 0.8096]], "relaxed_in": "r²SCAN", "starting_structure": "a calculated one from the Open Quantum Materials Database"}, "ground_state": {"method": "r²SCAN", "program": "our DFT code", "energy_above_hull_meV_per_atom": 0, "magnetic_order": "antiferromagnetic"}, "notes_on_the_results": {"notes": ["The remaining notes are on the crystal's structure and ground state.", "In its magnetic order, a distortion shifts atoms by up to 0.02 Å, which is averaged out in the structure that is given."]}, "run_times": {"this_property": ["Our DFT code, r²SCAN single point with Bader charges (24 atoms, 288 k-points, spin-polarised): 5.1 min on 16 vCPUs (AMD EPYC)."]}}